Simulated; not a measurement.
{"series": "Ions by the loss of H from CHₙ, in the gas", "what_changes": "the number of H ligands, n", "about": "These values are gathered from the members' own records, and the series may have further members that aren't given here. A pair of members is compared in the methods that have both. The methods disagree on it if two put it in opposite orders, each by more than any stated margin, and it's otherwise too close to tell if one is within that margin. Signs are counted likewise. A percentage is null where the mean size is within the margin. Agreement between methods doesn't show that they're right.", "quantities": [{"quantity": "the threshold at 0 K of dissociative attachment, with the electron on what is lost, in eV", "methods_and_checks": ["A threshold is the least energy that an electron has to bring for the parts at rest, with no barrier or resonance calculated, and a negative one means that the step gives out energy. Single points in PySCF, in a triple-zeta basis with diffuse functions (quadruple zeta for CCSD(T)), on ωB97X-D3(BJ) structures, with a shared spin–orbit shift and, unless the value is vertical, zero-point energy. A member may never have been made. Each ion has the lowest form that any start reached. Other isomers weren't searched for, and may lie lower. Thresholds of attachment aren't checked against measurements."], "members": [{"member": "e⁻ + CH → C + H⁻", "ωB97M-V": 2.7, "PBE0-D3(BJ)": 2.83, "r²SCAN-D4": 2.66, "B2GP-PLYP-D3(BJ)": 2.85, "CCSD(T)": 2.7}, {"member": "e⁻ + CH2 → CH + H⁻", "ωB97M-V": 3.53, "PBE0-D3(BJ)": 3.92, "r²SCAN-D4": 4.01, "B2GP-PLYP-D3(BJ)": 3.81, "CCSD(T)": 3.56}, {"member": "e⁻ + CH3 → CH2 + H⁻", "ωB97M-V": 3.95, "PBE0-D3(BJ)": 4.04, "r²SCAN-D4": 3.94, "B2GP-PLYP-D3(BJ)": 4.16, "CCSD(T)": 3.98}, {"member": "e⁻ + CH4 → CH3 + H⁻", "ωB97M-V": 3.69, "PBE0-D3(BJ)": 3.74, "r²SCAN-D4": 3.57, "B2GP-PLYP-D3(BJ)": 3.85, "CCSD(T)": 3.71}], "agreement": {"margin": 0.05, "all methods": {"on_each_member's_sign": {"agree": 4, "disagree": 0}, "on_each_pair's_order": {"agree": 4, "disagree": 2}}, "PBE0-D3(BJ) against ωB97M-V": {"on_each_member's_sign": {"agree": 4, "disagree": 0}, "on_each_pair's_order": {"agree": 5, "disagree": 1}, "mean_difference": 0.165, "mean_absolute_difference_as_percent_of_the_mean_size": 4.8, "mean_absolute_difference_in_changes_between_members_as_percent_of_their_mean_size": 27.1}, "r²SCAN-D4 against ωB97M-V": {"on_each_member's_sign": {"agree": 4, "disagree": 0}, "on_each_pair's_order": {"agree": 4, "disagree": 2}, "mean_difference": 0.0775, "mean_absolute_difference_as_percent_of_the_mean_size": 4.7, "mean_absolute_difference_in_changes_between_members_as_percent_of_their_mean_size": 46.8}, "B2GP-PLYP-D3(BJ) against ωB97M-V": {"on_each_member's_sign": {"agree": 4, "disagree": 0}, "on_each_pair's_order": {"agree": 5, "disagree": 0, "too_close_to_tell": 1}, "mean_difference": 0.2, "mean_absolute_difference_as_percent_of_the_mean_size": 5.8, "mean_absolute_difference_in_changes_between_members_as_percent_of_their_mean_size": 11.3}, "CCSD(T) against ωB97M-V": {"on_each_member's_sign": {"agree": 4, "disagree": 0}, "on_each_pair's_order": {"agree": 6, "disagree": 0}, "mean_difference": 0.02, "mean_absolute_difference_as_percent_of_the_mean_size": 0.6, "mean_absolute_difference_in_changes_between_members_as_percent_of_their_mean_size": 2.6}}}, {"quantity": "the threshold at 0 K of dissociative ionisation, in eV", "methods_and_checks": ["A threshold is the least energy that an electron has to bring for the parts at rest, with no barrier or resonance calculated, and a negative one means that the step gives out energy. Single points in PySCF, in a triple-zeta basis with diffuse functions (quadruple zeta for CCSD(T)), on ωB97X-D3(BJ) structures, with a shared spin–orbit shift and, unless the value is vertical, zero-point energy. A member may never have been made. Each ion has the lowest form that any start reached. Other isomers weren't searched for, and may lie lower. The check that follows covers only the members that are marked as within it. On 16 measured thresholds of dissociative ionisation (of halomethanes, three hydrides and three carbonyls), ωB97M-V is off by a mean of 0.25 eV (2.1%), which passes the limit of 3% that was set beforehand, as do its trends."], "members": [{"member": "e⁻ + CH → C⁺ + H + 2 e⁻", "ωB97M-V": 14.76, "PBE0-D3(BJ)": 14.92, "r²SCAN-D4": 15.0, "B2GP-PLYP-D3(BJ)": 14.68, "CCSD(T)": 14.62}, {"member": "e⁻ + CH2 → CH⁺ + H + 2 e⁻", "ωB97M-V": 14.96, "PBE0-D3(BJ)": 15.49, "r²SCAN-D4": 15.64, "B2GP-PLYP-D3(BJ)": 15.1, "CCSD(T)": 14.87}, {"member": "e⁻ + CH3 → CH2⁺ + H + 2 e⁻", "ωB97M-V": 14.99, "PBE0-D3(BJ)": 15.1, "r²SCAN-D4": 15.22, "B2GP-PLYP-D3(BJ)": 14.92, "CCSD(T)": 15.04}, {"member": "e⁻ + CH4 → CH3⁺ + H + 2 e⁻", "note": "It's within the check.", "ωB97M-V": 14.19, "PBE0-D3(BJ)": 14.32, "r²SCAN-D4": 14.4, "B2GP-PLYP-D3(BJ)": 14.14, "CCSD(T)": 14.24}], "agreement": {"margin": 0.05, "all methods": {"on_each_member's_sign": {"agree": 4, "disagree": 0}, "on_each_pair's_order": {"agree": 5, "disagree": 1}}, "PBE0-D3(BJ) against ωB97M-V": {"on_each_member's_sign": {"agree": 4, "disagree": 0}, "on_each_pair's_order": {"agree": 5, "disagree": 0, "too_close_to_tell": 1}, "mean_difference": 0.232, "mean_absolute_difference_as_percent_of_the_mean_size": 1.6, "mean_absolute_difference_in_changes_between_members_as_percent_of_their_mean_size": 49.6}, "r²SCAN-D4 against ωB97M-V": {"on_each_member's_sign": {"agree": 4, "disagree": 0}, "on_each_pair's_order": {"agree": 5, "disagree": 0, "too_close_to_tell": 1}, "mean_difference": 0.34, "mean_absolute_difference_as_percent_of_the_mean_size": 2.3, "mean_absolute_difference_in_changes_between_members_as_percent_of_their_mean_size": 54.6}, "B2GP-PLYP-D3(BJ) against ωB97M-V": {"on_each_member's_sign": {"agree": 4, "disagree": 0}, "on_each_pair's_order": {"agree": 5, "disagree": 0, "too_close_to_tell": 1}, "mean_difference": -0.015, "mean_absolute_difference_as_percent_of_the_mean_size": 0.6, "mean_absolute_difference_in_changes_between_members_as_percent_of_their_mean_size": 26.2}, "CCSD(T) against ωB97M-V": {"on_each_member's_sign": {"agree": 4, "disagree": 0}, "on_each_pair's_order": {"agree": 5, "disagree": 0, "too_close_to_tell": 1}, "mean_difference": -0.0325, "mean_absolute_difference_as_percent_of_the_mean_size": 0.6, "mean_absolute_difference_in_changes_between_members_as_percent_of_their_mean_size": 27.3}}}, {"quantity": "the threshold at 0 K of dissociative attachment, with the electron on what remains, in eV", "methods_and_checks": ["A threshold is the least energy that an electron has to bring for the parts at rest, with no barrier or resonance calculated, and a negative one means that the step gives out energy. Single points in PySCF, in a triple-zeta basis with diffuse functions (quadruple zeta for CCSD(T)), on ωB97X-D3(BJ) structures, with a shared spin–orbit shift and, unless the value is vertical, zero-point energy. A member may never have been made. Each ion has the lowest form that any start reached. Other isomers weren't searched for, and may lie lower. Thresholds of attachment aren't checked against measurements."], "members": [{"member": "e⁻ + CH → C⁻ + H", "ωB97M-V": 2.13, "PBE0-D3(BJ)": 2.0, "r²SCAN-D4": 1.85, "B2GP-PLYP-D3(BJ)": 2.18, "CCSD(T)": 2.18}, {"member": "e⁻ + CH2 → CH⁻ + H", "ωB97M-V": 3.06, "PBE0-D3(BJ)": 3.11, "r²SCAN-D4": 3.16, "B2GP-PLYP-D3(BJ)": 3.13, "CCSD(T)": 3.09}, {"member": "e⁻ + CH3 → CH2⁻ + H", "ωB97M-V": 4.06, "PBE0-D3(BJ)": 4.08, "r²SCAN-D4": 4.09, "B2GP-PLYP-D3(BJ)": 4.11, "CCSD(T)": 4.07}, {"member": "e⁻ + CH4 → CH3⁻ + H", "ωB97M-V": 4.4, "PBE0-D3(BJ)": 4.4, "r²SCAN-D4": 4.38, "B2GP-PLYP-D3(BJ)": 4.41, "CCSD(T)": 4.38}], "agreement": {"margin": 0.05, "all methods": {"on_each_member's_sign": {"agree": 4, "disagree": 0}, "on_each_pair's_order": {"agree": 6, "disagree": 0}}, "PBE0-D3(BJ) against ωB97M-V": {"on_each_member's_sign": {"agree": 4, "disagree": 0}, "on_each_pair's_order": {"agree": 6, "disagree": 0}, "mean_difference": -0.015, "mean_absolute_difference_as_percent_of_the_mean_size": 1.5, "mean_absolute_difference_in_changes_between_members_as_percent_of_their_mean_size": 7.2}, "r²SCAN-D4 against ωB97M-V": {"on_each_member's_sign": {"agree": 4, "disagree": 0}, "on_each_pair's_order": {"agree": 6, "disagree": 0}, "mean_difference": -0.0425, "mean_absolute_difference_as_percent_of_the_mean_size": 3.2, "mean_absolute_difference_in_changes_between_members_as_percent_of_their_mean_size": 15.2}, "B2GP-PLYP-D3(BJ) against ωB97M-V": {"on_each_member's_sign": {"agree": 4, "disagree": 0}, "on_each_pair's_order": {"agree": 6, "disagree": 0}, "mean_difference": 0.045, "mean_absolute_difference_as_percent_of_the_mean_size": 1.3, "mean_absolute_difference_in_changes_between_members_as_percent_of_their_mean_size": 2.3}, "CCSD(T) against ωB97M-V": {"on_each_member's_sign": {"agree": 4, "disagree": 0}, "on_each_pair's_order": {"agree": 6, "disagree": 0}, "mean_difference": 0.0175, "mean_absolute_difference_as_percent_of_the_mean_size": 0.8, "mean_absolute_difference_in_changes_between_members_as_percent_of_their_mean_size": 2.9}}}]}